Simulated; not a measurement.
{"formula": "Zr3O3N2", "space_group": "Cmcm", "property": "point defect", "of": {"defect": "interstitial N"}, "method": {"name": "r²SCAN supercell at one k-point, searched from several starting structures in PBEsol, corrected for its size, and set against HSE06's band edges", "program": "VASP 6.6.1, with our DFT code for the band edges and the permittivity, and pydefect 0.10.1 for the correction"}, "notes": ["Charges from +3 to −3 were calculated, in a supercell of 80 atoms whose images lie 10.6 Å apart. There, at one mean-value k-point, away from Γ, VASP relaxed 35 defect structures with PBEsol, and then, with r²SCAN, the best at each charge that the defect held. A relaxation stops, often at its first step in the second functional, once it is predicted to gain under 4 meV more in the first or 8 meV in the second, and that gain is counted. One that runs out of steps may have up to 50 meV left. The size correction (after Kumagai and Oba) uses a static permittivity of 13 to 25 by axis.", "The remaining notes are on the crystal's structure and ground state.", "The gap in r²SCAN is typically 20 to 30% too narrow, by our tests."], "caution": "Some of these results are doubtful; see the notes after them.", "structure": {"cell": {"a": 4.048, "b": 10.643, "c": 10.646}, "sites": [["Zr", "4c", 0, 0.1909, 0.25], ["Zr", "8f", 0, 0.1434, 0.5577], ["O", "4c", 0, 0.753, 0.25], ["O", "8f", 0, 0.0436, 0.1156], ["N", "8f", 0, 0.2987, 0.0789]], "relaxed_in": "r²SCAN", "starting_structure": "a calculated one from the Materials Project"}, "values": {"host_band_gap_eV": 4.08, "stable_charges": [3, 1, 0, -1, -3], "further_charges_may_be_stable": true, "transition_levels": [{"charges": "+3/+1", "above_valence_band_eV": 1.37, "below_conduction_band_eV": 2.7}, {"charges": "+1/0", "above_valence_band_eV": 1.59, "below_conduction_band_eV": 2.49}, {"charges": "0/-1", "above_valence_band_eV": 1.98, "below_conduction_band_eV": 2.1}, {"charges": "-1/-3", "above_valence_band_eV": 3.04, "below_conduction_band_eV": 1.04}], "formation_energy_with_fermi_level_at_valence_band_top_eV": {"+3": -0.98, "+2": 0.5, "+1": 1.76, "0": 3.35, "-1": 5.33, "-2": 9.07, "-3": 11.41}, "formation_energy_with_fermi_level_in_mid_gap_eV": 3.29, "growth_for_these_energies": {"favours_the_defect": "most", "chemical_potentials_from_elements_at_0_K_eV": {"N": -1.03}, "in_equilibrium_with": ["the phases into which the crystal would decompose, in its place", "N₂ gas at 1000 K and 1 bar"]}, "opposite_growth": {"chemical_potentials_from_elements_at_0_K_eV": {"N": -1.1}, "in_equilibrium_with": ["the phases into which the crystal would decompose, in its place", "solid ZrO₂ from the Materials Project", "solid Zr₂ON₂ from the Materials Project", "solid ZrN from our own calculations"], "adds_to_formation_energy_eV": 0.07}, "unpaired_electrons": {"+3": 0, "+1": 2, "0": 1, "-1": 0, "-3": 0}, "capture_of_a_carrier": {"charge_before": 0, "captures": "electron", "zero_phonon_line_eV": 2.1, "relaxation_energy_eV": 0.98, "mean_phonon_energy_meV": 75, "huang_rhys_factor": 13.1, "classical_barrier_to_nonradiative_capture_eV": 0.32, "emission_peak_if_radiative_eV": 1.12, "emission_width_at_300_K_eV": 0.67}}, "ground_state": {"method": "r²SCAN", "program": "our DFT code", "energy_above_hull_meV_per_atom": 7, "magnetic_order": "none"}, "notes_on_the_results": {"notes": ["Aligned by the mean electrostatic potential, HSE06's valence-band top lies 0.53 eV below r²SCAN's, and its conduction-band bottom 0.30 eV above r²SCAN's, whose gap is 3.25 eV with the supercell's settings. Unless it is said below, a deep level stays put while those edges move, so its depth changes by that edge's shift.", "The level (+3/+1) takes more than one electron at once (negative U), and there the charge +2 lies 0.11 eV higher. The level (−1/−3) takes more than one electron at once (negative U), and there the charge −2 lies 0.70 eV higher.", "At a charge of −3, it has 2 Zr at 1.96 Å. At a charge of −1, it has 1 N at 1.41 Å. At a charge of 0, with one unpaired electron and 52% of the atoms' spin on one N, it has 1 N at 1.33 Å. At a charge of +1, with two unpaired electrons and 70% of the atoms' spin on two N, it has 1 N at 1.27 Å. At a charge of +3, it has 1 N at 1.13 Å, and one N atom has moved 1.3 Å towards it.", "These energies put the crystal 7 meV per atom above its competing phases of other formulas, which is within the functional's error, so it is taken as level with them, which narrows the chemical potentials' range or fixes them. From its element at 0 K, whatever else that would form, it costs 1.03 eV less.", "At a charge of 0 the defect can capture an electron from the conduction-band bottom, which frees 2.10 eV. The atoms then move, by 1.8 amu^½ Å in mass-weighted distance, and give 0.98 eV to phonons, so the emission peaks at 1.12 eV. Of that relaxation, 0.24 eV is the correction for the cell's size, mostly for the ions' polarisation beyond it. The motion and its forces are only those within the cell. By the forces that set off that motion, the phonons' mean energy is 75 meV, and so the Huang–Rhys factor is 13. That makes the band 0.64 eV wide at half its height in the cold, and 0.67 eV at 300 K. The two states' parabolas cross 0.32 eV up, which is the classical barrier to capture without light. Any error in HSE06's gap passes into these energies. Stiff modes rule the phonons' mean energy, so the Huang–Rhys factor is a lower bound. In our tests in GaN, this method's emission peaks were 0.15 to 0.9 eV too low.", "The search stops at a charge of +3, though the defect has more electrons to lose. So a level may be missing, and the formation energy too high where the Fermi level is low.", "N₂ and O₂ are taken as no richer than at 1000 K and 1 bar, and all else is at 0 K. With the Fermi level less than 0.33 eV above the valence-band top, or less than 0.27 eV below the conduction-band bottom, its energy is below zero, so it would form until it had pushed the Fermi level back.", "Each charge's spin was chosen at a k-point that splits degenerate levels, and in PBEsol unless another came close there, so a higher one may be the true one. Only its likeliest places were calculated, so a lower one may have been missed. Only the nearest neighbours are listed, so longer bonds may be left out. HSE06 often makes so wide a gap too narrow, by a few tenths of an eV or, in the widest, by over 2 eV, so levels may lie further from one edge or both than is given, and one just inside the true gap may be missed. The edges' error also passes into the formation energies of charged states, and of those with a shallow or localised carrier.", "Another form of this crystal is 4 meV per atom lower, so this one may be unstable to a distortion that this supercell can't hold."], "on_the_method": {"known_error": "This sort of defect wasn't checked systematically, but donors' levels deeper than 0.1 eV were 0.4 eV from measured ones on average, and anion vacancies' 0.6 eV; formation energies were 0.5 eV off for Schottky and Frenkel pairs, nearly all in halides, and a like calculation of neutral oxygen vacancies was 0.8 eV off."}}, "run_times": {"this_property": ["Our DFT code, r²SCAN single point (16 atoms, 48 k-points): 5 s on 4 vCPUs (AMD EPYC 9R45).", "Our DFT code, HSE06 single point with band energies (16 atoms, 24 k-points, bands at 2 k-points): 43 s on 16 vCPUs (Intel Xeon).", "Our DFT code, r²SCAN single point with band energies (16 atoms, 96 k-points, bands at 4 k-points): 10 s on 4 vCPUs (AMD EPYC 9R45).", "Our DFT code, r²SCAN DFPT Γ-point phonons, permittivity and Born charges with their ground state (16 atoms, 48 k-points, further k-points of its own for the field's response): 45 s on 16 vCPUs (AMD EPYC).", "pydefect, finite-size charge corrections, 41 runs: 2 to 5 s each on 4 vCPUs, summing to 2.0 min.", "Its runs, timed or not, include those on the perfect crystal, and any on an element, but not those behind its hull of competing phases."]}}